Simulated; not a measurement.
{"formula": "TiTaN2", "space_group": "P4/mmm", "property": "core-level shift in X-ray photoemission", "of": {"line": "Ti 2p", "reference": "titanium, in space group 194"}, "method": {"name": "r²SCAN without spin–orbit coupling, with a core electron lifted to the Fermi level on one atom in a supercell of 64 atoms, and the valence electrons relaxed (ΔSCF). Our own script subtracts the reference crystal's result", "program": "VASP 6.6.1", "known_error": "In our tests on 43 lines of metals it missed the measured shifts by 0.3 eV on average, and Pd's and Pt's in intermetallics were about 0.6 too high."}, "notes": ["A positive shift is a higher binding energy than the reference's. The initial-state part is from the level's depth in the ground state, and the screening part is positive where the hole is screened less well than in the reference. Satellites, vibrations and surfaces are left out.", "The level's depth is from the crystal's own cell, and the screening part from two runs of the supercell with the same settings, with the hole and without. There the hole's atom is a species of its own, and the others may have softer PAW files.", "The reference was calculated at its measured structure."], "structure": {"cell": {"a": 3.061, "c": 4.31}, "sites": [["Ti", "1a", 0, 0, 0], ["Ta", "1d", 0.5, 0.5, 0.5], ["N", "1b", 0, 0, 0.5], ["N", "1c", 0.5, 0.5, 0]], "relaxed_in": "r²SCAN", "starting_structure": "an ordered model of a disordered alloy, made by putting other elements into a structure from the Materials Project or the Crystallography Open Database and relaxing it with the learned potential PET-OMat"}, "values": {"binding_energy_from_the_fermi_level_eV": 454.63, "binding_energy_shift_eV": 0.83, "initial_state_part_eV": 1.09, "screening_part_eV": -0.25, "counted_from": "the Fermi level", "reference_counted_from": "the Fermi level"}, "ground_state": {"method": "r²SCAN", "program": "our DFT code", "energy_above_hull_meV_per_atom": 154, "magnetic_order": "none"}, "run_times": {"this_property": ["VASP, r²SCAN ground state with its core levels, 2 runs: 37 s (2 atoms, 6,776 k-points) and 80 s (4 atoms, 4,950 k-points) on 16 vCPUs (AMD EPYC).", "VASP, r²SCAN ΔSCF core-level binding energy from a ground state and a core-hole run, 2 runs: 8.3 min (36 atoms, 4×4×4 k-mesh) and 9.4 min (64 atoms, 36 k-points) on 16 vCPUs.", "Together these used 5.2 vCPU-hours.", "Its runs, timed or not, include those on its reference."]}}